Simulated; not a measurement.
{"formula": "AsP", "space_group": "P2/m", "property": "Bader charges", "method": {"name": "r²SCAN+rVV10, with Bader's analysis of the density", "program": "our DFT code", "known_error": "In our tests on over 100 crystals, our DFT code's and VASP's mean charges of an element differed by 0.01 e in the median, and by about 0.3 e at most, in perchlorates, where our DFT code's match a calculation with all the electrons."}, "notes": ["A Bader charge is not an oxidation state: in a salt it's usually smaller, and in an alloy it also counts how the atoms share the space.", "Our own script averages the atoms' charges, and gives any maximum of the density on a bond between two like atoms of a non-metal or metalloid to those atoms.", "Electrons between the atoms, as in an electride, count as an atom's unless the density has a maximum there."], "caution": "The crystal's structure or ground state is in some doubt; see the notes after the results.", "structure": {"cell": {"a": 4.522, "b": 3.48, "c": 5.783, "beta": 105.17}, "sites": [["As", "2m", 0.02, 0, 0.2851], ["P", "2n", 0.3767, 0.5, 0.3072]], "relaxed_in": "r²SCAN+rVV10", "starting_structure": "a calculated one from the Alexandria database"}, "values": {"mean_charges_e": {"As": 0.13, "P": -0.13}, "mean_basin_volumes_Å3": {"As": 22.2, "P": 21.7}}, "ground_state": {"method": "r²SCAN+rVV10", "program": "our DFT code", "energy_above_hull_meV_per_atom": 37, "magnetic_order": "none"}, "notes_on_the_results": {"notes": ["The remaining notes are on the crystal's structure and ground state.", "Another structure of this formula, one from the Materials Project in space group C2/m, lies 12 meV per atom below the crystal.", "The ground state's bands, in r²SCAN+rVV10, touch or overlap only slightly, and that functional can close a real gap."]}, "run_times": {"this_property": ["Our DFT code, r²SCAN+rVV10 single point with Bader charges (4 atoms, 420 k-points): 11 s on 4 vCPUs (AMD EPYC)."]}}